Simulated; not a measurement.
{"formula": "LiTlI4", "space_group": "I-4", "property": "refractive index and optical absorption", "method": {"name": "r²SCAN with spin–orbit coupling, by independent particles, with the shift that would give HSE06's gap without the coupling, and without excitons, local fields or phonons", "program": "dft", "known_error": "In our tests it missed 15 measured gaps of compounds of Tl, Pb or Bi by 0.4 eV on average, mostly too low, and eight refractive indices were 4% too high."}, "notes": ["Each transition is smeared by 0.1 eV, which limits how well an onset is placed.", "The remaining notes are on the crystal's structure and ground state.", "The gap of a halide in r²SCAN+rVV10 is typically 25 to 35% too narrow, by our tests.", "With spin–orbit coupling a gap in r²SCAN+rVV10 is usually too narrow, so it needn't be nearer the real one than the gap without."], "values": {"refractive_index_at_long_wavelengths": 2.26, "electronic_permittivity": 5.1, "refractive_index_at_589_nm": 2.77, "refractive_index_at_589_nm_by_polarisation": {"across c": 2.76, "along c": 2.81}, "birefringence_at_long_wavelengths": 0.006, "birefringence_at_589_nm": 0.055, "abbe_number": null, "onset_of_direct_absorption_at_1_per_μm_eV": 1.88, "onset_above_band_gap_eV": 0.05, "onset_of_direct_absorption_at_10_per_μm_eV": 2.27, "direct_absorption_at_589_nm_per_μm": 5.2, "efficiency_of_an_ideal_solar_cell_0.5_μm_thick_by_direct_absorption_percent": 23.9}, "structure": {"cell": {"a": 6.266, "c": 12.185}, "sites": [["Li", "2a", 0, 0, 0], ["Tl", "2c", 0, 0.5, 0.25], ["I", "8g", 0.2498, 0.2273, 0.381]], "relaxed_in": "r²SCAN+rVV10", "starting_structure": "a calculated one from the Alexandria database"}, "ground_state": {"method": "r²SCAN+rVV10", "program": "dft", "energy_above_hull_meV_per_atom": 49, "magnetic_order": "none"}, "notes_on_the_results": {"notes": ["Every transition is moved up by 0.56 eV, which without the coupling would make the least direct gap 2.14 eV, as in HSE06. The coupling narrows r²SCAN's least direct gap by 0.26 eV, to 1.32 eV, which the shift makes 1.88 eV. It narrows r²SCAN's band gap by 0.24 eV, and the same change turns the 2.07 eV in HSE06 into 1.83 eV.", "The polarisations' onsets lie close together: their spread, from where one reaches 1 per μm to where all do, is 0.01 eV.", "Up to 9 eV, the mean ε₂, smoothed by 0.1 eV, has peaks of 4.2 at 2.5 eV, 4.9 at 6.6 eV and 6.0 at 8.3 eV.", "Light of 589 nm lies above the direct gap, so the index there is the real part of a complex one, which we haven't tested and which can change fast with the wavelength. The mean index doesn't rise from 656 nm to 486, where it is 2.67 and 2.44, so it has no Abbe number.", "Sunlight (AM1.5G) offers 18.8 mA/cm² above the band gap of 1.83 eV, of which a film 500 nm thick on a mirror, with no reflection at its front, absorbs 17.0. With only the radiative loss of a perfect absorber with that gap, a film's efficiency would be 23.9%.", "Without the coupling, by the same functional and shift, absorption would reach 1 per μm at 2.14 eV, which is 0.07 eV above its band gap of 2.07 eV; the index at 589 nm would be 2.70; a film's efficiency would be 18.6%."]}, "run_times": {"this_property": ["r²SCAN single point, 2 runs (6 atoms): 6 s (36 k-points) and 12 s (144 k-points) on 4 vCPUs (Intel Xeon).", "r²SCAN single point with band energies, 2 runs (6 atoms, 36 k-points): 9 s (bands at 12 k-points) and 19 s (bands at 62 k-points) on 4 vCPUs (Intel Xeon).", "HSE06 single point with band energies (6 atoms, 75 k-points, bands at 6 k-points): 20 s on 16 vCPUs (AMD EPYC).", "r²SCAN+SOC single point with band energies (6 atoms, 36 k-points, with a search for the band edges over many further k-points): 18 s on 16 vCPUs (Intel Xeon).", "r²SCAN+SOC single point with independent-particle optics (6 atoms, 4×4×4 k-mesh, 16×16×16 k-mesh for the optics, 166 bands): 4.1 min on 16 vCPUs (AMD EPYC).", "r²SCAN single point with independent-particle optics (6 atoms, 4×4×4 k-mesh, 16×16×16 k-mesh for the optics, 83 bands): 78 s on 16 vCPUs (Intel Xeon).", "r²SCAN single point with independent-particle optics (6 atoms, 75 k-points, 83 bands, k·p interpolation between the k-points): 34 s on 4 vCPUs (Intel Xeon).", "Together these used 1.7 vCPU-hours."]}}